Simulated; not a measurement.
{"formula": "Y3GaC", "space_group": "Pm-3m", "property": "Seebeck coefficient against doping and temperature", "of": {"carriers": "holes"}, "method": {"name": "Boltzmann equation at a constant relaxation time, on r²SCAN's bands with spin–orbit coupling", "program": "The DFT code and BoltzTraP2 26.3.1", "known_error": "In our tests on six undoped semimetals at 300 K, it had the wrong sign in four, and missed the measured coefficients by 9 to 177 μV/K. In later tests with the DFT code on ScAs and WSi₂, whose bands overlap by over 1 eV, it had the right signs, and missed their small coefficients by up to 7 μV/K. Our only test on a doped crystal whose bands overlap by over 0.1 eV in r²SCAN was Cu₃SbSe₄, which is really a semiconductor, and there it missed measured coefficients by up to 340 μV/K."}, "notes": ["BoltzTraP2 interpolated the bands from 111 k-points that symmetry leaves distinct, and misses further points near the edges by about 2 meV.", "Each mass is that of one parabolic band with as many holes and the same conductivity or Seebeck coefficient. Those are of the holes alone, and count the undoped crystal's own among them.", "While one sign of carrier conducts, the coefficient depends on how the relaxation time changes with energy, and not on its length. The second set of values has scattering in proportion to the density of states, which in doped crystals missed measurements by more, nearly always falling short, and sometimes had the wrong sign. Among undoped semimetals it had the measured sign in CoSi, NbP, NbAs, TaAs and ScAs, but on r²SCAN's bands not in Fe₂VAl.", "Doping only moves the Fermi level in the static crystal's bands, which is crude at 10²¹ per cm³. Phonon drag and polarons are left out, and whether the crystal can be so doped or so heated isn't calculated.", "The remaining notes are on the crystal's structure and ground state.", "A real form can lie above another if it is made at high pressure or temperature. DFT can also misrank two forms, as r²SCAN puts rutile above anatase, and hcp Co above bcc."], "caution": "Some of these results are doubtful; see the notes after them.", "values": {"net_doping_per_cm3": [1e+18, 1e+19, 1e+20, 1e+21], "seebeck_coefficient_microvolt_per_K": {"300 K": [-34, -30, 18, 57], "600 K": [-20, -17, 17, 97], "900 K": [-16, -14, 6, 109]}, "seebeck_coefficient_with_scattering_by_density_of_states_microvolt_per_K": {"300 K": [11, 12, 18, -25], "600 K": [-4, -4, 1, -18], "900 K": [-23, -23, -20, -17]}, "conductivity_over_relaxation_time_1e18_per_ohm_m_s": {"300 K": [8.3, 8.2, 8.0, 30], "600 K": [12, 12, 12, 28], "900 K": [18, 18, 18, 27]}, "undoped_seebeck_coefficient_microvolt_per_K": {"300 K": -35, "600 K": -21, "900 K": -17}, "undoped_seebeck_coefficient_with_scattering_by_density_of_states_microvolt_per_K": {"300 K": 11, "600 K": -4, "900 K": -23}, "undoped_conductivity_over_relaxation_time_1e18_per_ohm_m_s": {"300 K": 8.3, "600 K": 12, "900 K": 18}, "undoped_carriers_of_each_sign_per_cm3": {"300 K": 6.4e+19, "600 K": 1.3e+20, "900 K": 2.5e+20}, "fermi_level_below_the_valence_band_top_eV": {"300 K": [0.07, 0.07, 0.1, 0.28], "600 K": [0.07, 0.08, 0.1, 0.26], "900 K": [0.06, 0.07, 0.08, 0.22]}, "conductivity_mass_in_electron_masses": {"300 K": [0.55, 0.55, 0.58, 0.93], "600 K": [0.68, 0.68, 0.71, 1.0], "900 K": [0.92, 0.92, 0.94, 1.2]}, "seebeck_mass_in_electron_masses": {"300 K": [0.8, 0.8, 0.83, 1.9], "600 K": [1.1, 1.1, 1.1, 1.9], "900 K": [1.5, 1.5, 1.6, 2.0]}, "highest_power_factor_over_relaxation_time_1e10_W_per_m_K2_s": {"300 K": 9.7, "600 K": 27, "900 K": 32}, "doping_at_that_power_factor_per_cm3": {"300 K": 1e+21, "600 K": 1e+21, "900 K": 1e+21}, "seebeck_coefficient_at_that_power_factor_microvolt_per_K": {"300 K": 57, "600 K": 97, "900 K": 109}, "overlap_of_these_bands_eV": 0.14}, "structure": {"cell": {"a": 4.855}, "sites": [["Y", "3c", 0, 0.5, 0.5], ["Ga", "1a", 0, 0, 0], ["C", "1b", 0.5, 0.5, 0.5]], "relaxed_in": "r²SCAN", "starting_structure": "a calculated one from the Materials Project"}, "ground_state": {"method": "r²SCAN", "program": "dft", "energy_above_hull_meV_per_atom": 8, "magnetic_order": "none"}, "notes_on_the_results": {"notes": ["The undoped crystal's own electrons and holes change the coefficient by 10 μV/K or more up to 10²⁰ per cm³ at 300 K, up to 10²⁰ at 600 K and up to 10²¹ at 900 K, and the second set's often at heavier doping and lower temperature too. Those values, of which some even have their sign reversed, hang on the overlap, and on giving electrons and holes the same relaxation time. r²SCAN can close a real gap. HSE06 gives these bands no gap.", "The bands have an overlap of 0.14 eV, against an overlap of 0.14 eV without spin–orbit coupling. A narrow gap or an overlap can change much with the method, and these results with it.", "Within 0.3 eV of their top, the valence bands have maxima at Γ (one valley).", "If the real crystal has a gap, even HSE06 may leave it too narrow or closed, since the structure was relaxed without one, which can move the bonds that set it.", "The undoped values hang on the overlap, and the coefficient above all on the assumption that electrons and holes have the same relaxation time. At 300 K the two sets disagree even in its sign, so the bands alone don't settle it.", "The highest power factor is sought among the dopings of 10¹⁷ to 10²¹ per cm³ that give the coefficient the carriers' own sign, and leave the Fermi level within 0.5 eV of the overlap. At 300, 600 and 900 K it is still rising at one of those limits. At 300 and 600 K its coefficient is under 100 μV/K in size, so the carriers' own conduction of heat would leave a poor thermoelectric.", "The remaining notes are on the crystal's structure and ground state.", "The crystal lies 8 meV per atom above another structure of this formula, one built by analogy with a form of Y₃CdC, in space group Imma.", "The ground state's bands, in r²SCAN, touch or overlap only slightly, and that functional can close a real gap."]}, "run_times": {"this_property": ["r²SCAN+SOC single point with band energies, 3 runs (5 atoms, 500 k-points): from 17 s (bands at 28 k-points) to 19 s (bands at 31 k-points) on 4 vCPUs (AMD EPYC), summing to 53 s.", "r²SCAN+SOC single point with band energies (5 atoms, 500 k-points, bands at 46 k-points): 13 s on 16 vCPUs (AMD EPYC).", "BoltzTraP2, band interpolation and Boltzmann transport (5 atoms, 8 bands, 111 irreducible k-points): 9 s on 4 vCPUs (Intel Xeon).", "BoltzTraP2, band interpolation and search for valleys (5 atoms, 8 bands, 111 irreducible k-points): 8 s on 4 vCPUs (Intel Xeon).", "Together these used 8.1 vCPU-minutes."]}}